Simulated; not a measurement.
{"formula": "CaYPdGa", "space_group": "Amm2", "property": "orbital make-up of the electronic states", "method": {"name": "r²SCAN, with Löwdin's projections of the states", "program": "our DFT code", "known_error": "In our tests on 61 crystals, our DFT code and VASP agreed within 0.05 eV on a centre and 1 point on a share nine times in ten, but another choice of orbitals often changes a share by 10 to 60% of itself, and typically moves a centre by 0.1 eV, or by 0.3 for an early metal's d and 0.7 for a metal's p."}, "notes": ["Our DFT code projects the states on free atoms' orbitals, made orthogonal by Löwdin's method, and our own script averages over energy, so counts and shares are approximate.", "A shell's centre is the mean energy of the middle 80% of its filled states, over all its element's atoms, and its marks are the means around their 10% and 90% points. Its count includes its share of the bonds, so a formally empty shell has one too.", "Energies are from the Fermi level, and states are counted down to −12 eV, or −17 for Y 4d, Ga 4s and Ga 4p. A shell may have gaps between its marks, so its centre is a mean and needn't be a level. Weight in a distant band can pull a mark far out, and the centre too.", "Densities of states are of both spins, and are converged to about 5%, except beside narrow peaks and in dips. Those at the Fermi level are averaged over about 0.1 eV, so beside a steep edge they take in its tail.", "The rest of the states lies in shells that aren't named, such as most elements' outer s, or in no orbital, as between the atoms. Most metals' empty p shells aren't projected on, so their neighbours' counts and shares take in part of that weight.", "The empty d shell of Ca is projected on for the shares, and not for the counts.", "The d shells of Ca and Y are wide enough to take in part of the neighbours' states, so their weight in the filled states and at the Fermi level can be too high."], "values": {"filled_shells": {"Y 4d": {"electrons_per_atom": 1.9, "centre_eV": -1.86, "lower_mark_eV": -4.7, "upper_mark_eV": -0.2}, "Pd 4d": {"electrons_per_atom": 9.4, "centre_eV": -3.27, "lower_mark_eV": -3.8, "upper_mark_eV": -2.4}, "Ga 4s": {"electrons_per_atom": 1.4, "centre_eV": -6.21, "lower_mark_eV": -7.3, "upper_mark_eV": -2.2}, "Ga 4p": {"electrons_per_atom": 2.7, "centre_eV": -1.81, "lower_mark_eV": -3.8, "upper_mark_eV": -0.2}}, "states_at_the_fermi_level_per_eV_per_atom": 0.94, "mean_states_per_eV_per_atom_in_ranges_from_the_fermi_level": {"−1.5 to 0 eV": 0.57, "−0.3 to 0 eV": 0.73, "0 to 0.3 eV": 0.92, "0 to 1.5 eV": 0.78}, "shares_at_the_fermi_level_percent": {"Y 4d": 35, "Ga 4p": 30, "Ca 3d": 14, "Pd 4d": 5, "Ga 4s": 1, "the rest": 15}, "states_at_the_fermi_level_per_eV_per_atom_of_its_element": {"Ca 3d": 0.53, "Y 4d": 1.32, "Pd 4d": 0.19, "Ga 4s": 0.028, "Ga 4p": 1.12}}, "structure": {"cell": {"a": 4.416, "b": 3.872, "c": 11.087}, "sites": [["Ca", "2a", 0, 0, 0], ["Y", "2b", 0.5, 0, 0.2866], ["Pd", "2a", 0, 0, 0.7164], ["Ga", "2b", 0.5, 0, 0.5758]], "relaxed_in": "r²SCAN", "starting_structure": "a calculated one from the Alexandria database"}, "ground_state": {"method": "r²SCAN", "program": "our DFT code", "energy_above_hull_meV_per_atom": 89, "magnetic_order": "none"}, "notes_on_the_results": {"notes": ["Within 1.5 eV of the Fermi level the density of states, per eV and atom and averaged over about 0.1 eV, is highest (1.07) at +1.10 eV. Within 1.5 eV of the Fermi level it is lowest (0.44) at −0.90 eV."]}, "run_times": {"this_property": ["Our DFT code, r²SCAN single point with density of states, 2 runs (4 atoms, 800 k-points, 4,860-point k-mesh for the density of states): 28 to 29 s each on 16 vCPUs (AMD EPYC).", "Of these, the runs added for the analysis of the shells (methods run: r²SCAN) used 7.7 vCPU-minutes.", "Of these, the runs added for the analysis of the Fermi level (methods run: r²SCAN) used 7.5 vCPU-minutes.", "A calculation may also rest on runs that weren't added for it."]}}